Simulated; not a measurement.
{"formula": "K4P4O8N4H4·4H2O", "space_group": "P2_1/c", "property": "band gap", "method": {"name": "HSE06, without phonons or spin–orbit coupling, but for the values that name the coupling", "program": "dft", "known_error": "In our tests on crystals other than halides to which it gave 4 to 6 eV, HSE06 missed 14 measured band gaps by 0.4 eV on average, nearly always too narrow, and 28 edges of absorption by as much, either way."}, "notes": ["Coordinates of k are in the reciprocal axes of the conventional cell.", "The remaining notes are on the crystal's structure and ground state.", "A real form can lie above another if it is made at high pressure or temperature. DFT can also misrank two forms, as r²SCAN puts rutile above anatase, and hcp Co above bcc."], "values": {"band_gap_eV": 6.0, "gap_type": "indirect", "valence_top_at": "zone-boundary point k = (0.5, 0, 0)", "conduction_bottom_at": "Γ", "least_direct_gap_eV": 6.05, "least_direct_gap_at": "Γ", "band_gap_with_spin_orbit_eV": 6.0}, "structure": {"cell": {"a": 6.774, "b": 10.275, "c": 13.471, "beta": 116.05}, "sites": [["K", "4e", 0.1841, 0.1576, 0.434], ["K", "4e", 0.3128, 0.6765, 0.7873], ["P", "4e", 0.2515, 0.0289, 0.8162], ["P", "4e", 0.2939, 0.6234, 0.5206], ["O", "4e", 0.1097, 0.6619, 0.5496], ["O", "4e", 0.1439, 0.16, 0.7813], ["O", "4e", 0.1943, 0.5737, 0.228], ["O", "4e", 0.2678, 0.2105, 0.1431], ["O", "4e", 0.4003, 0.5343, 0.0916], ["O", "4e", 0.4138, 0.7289, 0.4929], ["N", "4e", 0.1817, 0.5188, 0.4157], ["N", "4e", 0.474, 0.5397, 0.6306], ["H", "4e", 0.0692, 0.0419, 0.9234], ["H", "4e", 0.128, 0.1878, 0.0807], ["H", "4e", 0.2235, 0.2474, 0.696], ["H", "4e", 0.3302, 0.5495, 0.1408], ["H", "4e", 0.3939, 0.619, 0.0571], ["H", "4e", 0.4077, 0.0431, 0.1464]], "relaxed_in": "r²SCAN", "starting_structure": "a measured one from the Crystallography Open Database"}, "ground_state": {"method": "r²SCAN", "program": "dft", "energy_above_hull_meV_per_atom": 65, "band_gap_eV": 4.98, "magnetic_order": "none"}, "notes_on_the_results": {"notes": ["Spin–orbit coupling doesn't change the gap in r²SCAN on this structure, and so is taken not to change HSE06's.", "The remaining notes are on the crystal's structure and ground state.", "The crystal lies 65 meV per atom above another structure of this formula, one from the Materials Project in space group P2_1/c too but with its atoms arranged differently."]}, "run_times": {"this_property": ["HSE06 single point with band energies (72 atoms, 12 k-points, bands at 6 k-points): 65 s on 32 vCPUs (Intel Xeon).", "r²SCAN+SOC single point with band energies (72 atoms, 12 k-points, with a search for the band edges over many further k-points): 85 s on 16 vCPUs (Intel Xeon).", "Together these used 57 vCPU-minutes.", "Of these, the runs added for a study of the band edges with spin–orbit coupling (methods run: r²SCAN+SOC) used 23 vCPU-minutes.", "A calculation may also rest on runs that weren't added for it."]}}